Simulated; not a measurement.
{"formula": "RbTlZrS3", "space_group": "P2_1/m", "property": "band gap", "method": {"name": "HSE06, without phonons or spin–orbit coupling, but for the values that name the coupling", "program": "dft", "known_error": "In our tests on 150 semiconductors to which it gave 1 to 4 eV, HSE06 missed the measured gap by 0.3 eV on average, and was up to about 1 eV too narrow in ionic ones."}, "notes": ["The change that spin–orbit coupling makes to the gap is from HSE06 made self-consistent with it.", "Coordinates of k are in the reciprocal axes of the conventional cell."], "values": {"band_gap_eV": 1.93, "gap_type": "direct", "valence_top_at": "zone-boundary point k = (0, 0, 0.5)", "conduction_bottom_at": "zone-boundary point k = (0, 0, 0.5)", "least_direct_gap_eV": 1.93, "band_gap_with_spin_orbit_eV": 1.92, "least_direct_gap_with_spin_orbit_eV": 1.92}, "structure": {"cell": {"a": 8.176, "b": 3.82, "c": 10.267, "beta": 97.42}, "sites": [["Rb", "2e", 0.0922, 0.25, 0.1702], ["Tl", "2e", 0.7499, 0.25, 0.4952], ["Zr", "2e", 0.4044, 0.25, 0.8343], ["S", "2e", 0.1445, 0.25, 0.6891], ["S", "2e", 0.4717, 0.25, 0.2874], ["S", "2e", 0.6871, 0.25, 0.0117]], "relaxed_in": "r²SCAN+rVV10", "starting_structure": "a calculated one, made by putting other elements into a structure from the Materials Project or the Crystallography Open Database and relaxing it with the learned potential PET-OMat"}, "ground_state": {"method": "r²SCAN+rVV10", "program": "dft", "energy_above_hull_meV_per_atom": 0, "band_gap_eV": 1.47, "band_gap_with_spin_orbit_eV": 1.47, "magnetic_order": "none"}, "notes_on_the_results": {"notes": ["The conduction bands are as low at a point near k = (0.17, 0, −0.37), to within 0.01 eV."]}, "run_times": {"this_property": ["HSE06 single point with band energies, 2 runs (12 atoms): 10 s (12 k-points, bands at 2 k-points) and 12 s (70 k-points, bands at 4 k-points) on 16 vCPUs.", "HSE06+SOC single point with band energies (12 atoms, 12 k-points, bands at 2 k-points): 86 s on 16 vCPUs (Intel Xeon).", "Together these used 29 vCPU-minutes."]}}